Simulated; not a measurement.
{"formula": "Bi4Ge3O12", "space_group": "I-43d", "property": "relaxed structure and ground state", "method": {"name": "AM05", "program": "VASP 6.6.1", "in_general": "The crystal is relaxed with density functional theory in VASP, a plane-wave PAW code, using AM05, a GGA functional, with spin. DFT starts from a learned potential's guess (PET-MAD or PET-OMat) where that lies near the starting structure, and from the starting structure too where the guess goes far. A few collinear magnetic orders are tried wherever a moment survives, and the relaxation keeps the starting symmetry unless such an order lowers it. All this is at 0 K, for perfectly ordered crystals, without zero-point energy, spin–orbit coupling, a Hubbard U or long-range dispersion forces. VASP gives the energies, forces and stresses, and our own optimiser moves the atoms and the cell, with the stress corrected for the finite cutoff.", "caveats": ["Spin–orbit coupling, which is left out, may narrow this gap. In our tests on 266 insulators with bismuth, pooled over methods from PBE and r²SCAN to hybrids and G₀W₀, it took 0.45 eV off the gap in the median, and up to 1.7."]}, "structure": {"cell": {"a": 10.568}, "sites": [["Bi", "16c", 0.0874, 0.0874, 0.0874], ["Ge", "12a", 0.375, 0, 0.25], ["O", "48e", 0.04, 0.1244, 0.6789]], "relaxed_in": "AM05", "starting_structure": "a measured one from the Crystallography Open Database", "before_relaxation": {"space_group": "I-43d", "cell": {"a": 10.524}, "sites": [["Bi", "16c", 0.0875, 0.0875, 0.0875], ["Ge", "12a", 0.375, 0, 0.25], ["O", "48e", 0.0377, 0.1233, 0.6805]]}}, "values": {"volume_Å3_per_atom": 15.53, "density_g_per_cm3": 7.01, "band_gap_eV": 3.64, "least_direct_gap_eV": 3.67, "magnetic_order": "none"}, "measured": ["Measured at an unlisted temperature: a = 10.524 Å (Kristallografiya 35, 361, 1990; COD 1536787). The relaxed volume is 1.3% larger. In the measured cell, the relaxed fractional coordinates put every atom within 0.04 Å of its measured place."], "notes_on_the_results": {"notes": ["Relaxed Bi₄Ge₃O₁₂: space group I-43d, 38 atoms in the primitive cell, 15.53 Å³ per atom, 7.01 g/cm³", "Neighbours: Bi has 6 O (3 at 2.19 and 3 at 2.60 Å). Ge has 4 O at 1.76 Å [GeO₄ tetrahedron, angles 105 to 119°]. O has 1 Ge at 1.76 Å and 2 Bi at 2.19 and 2.60 Å. The shortest Bi–Ge distance is 3.61 Å and Bi–Bi 3.90 Å.", "Elemental O couldn't be calculated in AM05, so there is no formation energy.", "Magnetism: no moments survive from a start with parallel spins.", "Band gap (AM05): 3.64 eV, indirect, from H to a point near k = (0.73, 0.07, 0). At their nearest, the two edges' k-points lie 0.16 Å⁻¹ apart. The least direct gap is 3.67 eV, at a point near k = (0.8, 0, 0). Spin–orbit coupling, which is left out, may narrow this gap. In our tests on 266 insulators with bismuth, pooled over methods from PBE and r²SCAN to hybrids and G₀W₀, it took 0.45 eV off the gap in the median, and up to 1.7. Here k is in the reciprocal axes of the conventional cell."]}, "run_times": {"this_calculation": ["The learned potential PET-MAD, first guess at the structure, which DFT may not use (38 atoms): 11 s on 4 vCPUs (AMD EPYC).", "VASP, AM05 single point, 2 runs (38 atoms): 2.4 min (32 k-points) and 2.8 min (2×2×2 k-mesh, spin-polarised, light settings) on 32 vCPUs (AMD EPYC).", "The learned potential PET-OMat, finite-difference Hessian to precondition DFT's relaxation (38 atoms): 11 s on 4 vCPUs (AMD EPYC).", "VASP, AM05 relaxation (38 atoms, 2×2×2 k-mesh, 3 steps): 3.1 min on 32 vCPUs (Intel Xeon).", "VASP, AM05 single point with band energies (38 atoms, 3×3×3 k-mesh, bands at 34 k-points): 7.2 min on 32 vCPUs (AMD EPYC).", "Together these used 8.3 vCPU-hours."]}}